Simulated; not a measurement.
{"formula": "Os2NBr8", "space_group": "C2/m", "property": "a calculation that gave no result", "of": {"calculation": "a fit to the energies of spin orders", "settings": {"transition": "Néel"}}, "method": {"name": "a fit to the energies of spin orders, for the crystal as relaxed in r²SCAN+rVV10", "program": "The DFT code for the ground state"}, "notes": ["The remaining notes are on the crystal's structure and ground state.", "r²SCAN+rVV10 can choose the wrong magnetic order, or give one to a crystal that really has none."], "caution": "The crystal's structure or ground state is in some doubt; see the notes after the results.", "structure": {"cell": {"a": 9.581, "b": 11.406, "c": 6.894, "beta": 120.86}, "sites": [["Os", "4i", 0.0791, 0, 0.8214], ["N", "2a", 0, 0, 0], ["Br", "4i", 0.2, 0, 0.5515], ["Br", "4i", 0.3603, 0, 0.1297], ["Br", "8j", 0.0591, 0.2129, 0.7845]], "relaxed_in": "r²SCAN+rVV10", "starting_structure": "a calculated one from the Alexandria database"}, "ground_state": {"method": "r²SCAN+rVV10", "program": "dft", "energy_above_hull_meV_per_atom": 23, "magnetic_order": "antiferromagnetic"}, "notes_on_the_results": {"notes": ["The calculation in r²SCAN+rVV10 gave no ordering temperature. The couplings were to be fitted to the energies of collinear orders. 14 runs were made, in cells of up to 22 atoms, of which 9 are left out, for moments that changed their sizes or directions. The k-meshes have 30 to 60 points. That leaves too few to fix the couplings, so there are no values. Spins that turn over or change size with their order don't follow a Heisenberg model.", "The remaining notes are on the crystal's structure and ground state.", "Another structure of this formula, one built by analogy with a form of W₂NCl₈, in space group P-1, lies 22 meV per atom below the crystal.", "In r²SCAN+rVV10, a gap as narrow as this crystal's is often half the real one, or less."]}, "run_times": {"this_calculation": ["r²SCAN+rVV10 single point, 23 runs (spin-polarised): from 6 s (22 atoms, 32 k-points) to 43 s (22 atoms, 40 k-points) on 16 vCPUs, summing to 6.0 min."]}}